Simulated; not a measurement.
{"formula": "Cu8Sn", "space_group": "I4/mmm", "property": "Bader charges", "method": {"name": "r²SCAN, with Bader's analysis of the density", "program": "our DFT code", "known_error": "In our tests on over 100 crystals, our DFT code's and VASP's mean charges of an element differed by 0.01 e in the median, and by about 0.3 e at most, in perchlorates, where our DFT code's match a calculation with all the electrons."}, "notes": ["A Bader charge is not an oxidation state: in a salt it's usually smaller, and in an alloy it also counts how the atoms share the space.", "Our own script averages the atoms' charges, and gives any maximum of the density on a bond between two like atoms of a non-metal or metalloid to those atoms.", "Electrons between the atoms, as in an electride, count as an atom's unless the density has a maximum there.", "The values leave out spin–orbit coupling.", "The remaining notes are on the crystal's structure and ground state.", "r²SCAN puts grey tin, the reference for Sn, about 0.1 eV per atom too far below white tin, the metal (against the real difference in Mehl et al., arXiv:2010.07168). So a metal's formation energy can be about 0.1 eV too high for each Sn atom, as our fit to measured intermetallics also finds, with a wide scatter. That changes its energy above the hull only where elemental Sn is a competing phase."], "values": {"mean_charges_e": {"Cu": -0.04, "Sn": 0.3}, "mean_basin_volumes_Å3": {"Cu": 12.1, "Sn": 16.9}}, "structure": {"cell": {"a": 7.778, "c": 3.745}, "sites": [["Cu", "8h", 0.3257, 0.3257, 0], ["Cu", "8i", 0.3412, 0, 0], ["Sn", "2a", 0, 0, 0]], "relaxed_in": "r²SCAN", "starting_structure": "a calculated one from the Alexandria database"}, "ground_state": {"method": "r²SCAN", "program": "our DFT code", "energy_above_hull_meV_per_atom": 39, "magnetic_order": "none"}, "run_times": {"this_property": ["Our DFT code, r²SCAN single point with Bader charges (9 atoms, 1,029 k-points): 31 s on 4 vCPUs (AMD EPYC)."]}}